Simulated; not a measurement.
{"formula": "C14H18ClN3O4", "space_group": "P-1", "property": "spin–orbit splittings at the band edges", "method": {"name": "r²SCAN with spin–orbit coupling", "program": "dft", "known_error": "In our tests on 11 semiconductors with no atom heavier than tellurium, r²SCAN's split-off energies were typically 5% under the measured ones (in Carrier and Wei, arXiv:cond-mat/0403409), while its gaps are usually too narrow, and its spin splittings have had only one test against measurement (Sakano et al., arXiv:1205.3005)."}, "notes": ["The bands, and so the gap, were made self-consistent with spin–orbit coupling, with no atom moved.", "The crystal has an inversion, which with time reversal keeps every level twofold, so no band's spins are split.", "Coordinates of k are in the reciprocal axes of the conventional cell.", "The remaining notes are on the crystal's structure and ground state.", "In a crystal of molecules, the gap in r²SCAN+rVV10 was typically 35 to 45% narrower than by G₀W₀ in our tests."], "values": {"r²SCAN_gap_without_the_coupling_eV": 2.39, "r²SCAN_gap_with_the_coupling_eV": 2.39, "valence_top_at": "zone-boundary point k = (0, 0, 0.5)", "conduction_bottom_at": "zone-boundary point k = (0, 0, 0.5)", "valence_spin_splitting_meV": 0, "valence_spin_splitting_coefficient_α_eV_Å": 0, "conduction_spin_splitting_meV": 0, "conduction_spin_splitting_coefficient_α_eV_Å": 0}, "structure": {"cell": {"a": 7.398, "b": 7.997, "c": 12.381, "alpha": 98.04, "beta": 93.79, "gamma": 92}, "sites": [["C", "2i", 0.0039, 0.2911, 0.1768], ["C", "2i", 0.0237, 0.0246, 0.2459], ["C", "2i", 0.0499, 0.1236, 0.1634], ["C", "2i", 0.0477, 0.9041, 0.6591], ["C", "2i", 0.0729, 0.6375, 0.7283], ["C", "2i", 0.0987, 0.7356, 0.6436], ["C", "2i", 0.1764, 0.6768, 0.5387], ["C", "2i", 0.3215, 0.1852, 0.5099], ["C", "2i", 0.35, 0.2954, 0.4244], ["C", "2i", 0.429, 0.8574, 0.8791], ["C", "2i", 0.428, 0.2344, 0.3214], ["C", "2i", 0.4531, 0.9773, 0.8097], ["C", "2i", 0.4751, 0.0691, 0.2905], ["C", "2i", 0.4798, 0.6944, 0.8462], ["H", "2i", 0.0273, 0.369, 0.1138], ["H", "2i", 0.0604, 0.8939, 0.2365], ["H", "2i", 0.0659, 0.9775, 0.5933], ["H", "2i", 0.0696, 0.7066, 0.075], ["H", "2i", 0.1089, 0.0711, 0.0888], ["H", "2i", 0.1409, 0.4338, 0.7896], ["H", "2i", 0.1826, 0.1953, 0.5349], ["H", "2i", 0.2217, 0.5989, 0.0306], ["H", "2i", 0.2174, 0.4461, 0.5895], ["H", "2i", 0.2882, 0.6896, 0.3314], ["H", "2i", 0.3005, 0.6915, 0.2037], ["H", "2i", 0.3402, 0.0522, 0.4829], ["H", "2i", 0.3703, 0.886, 0.9569], ["H", "2i", 0.4159, 0.1067, 0.833], ["H", "2i", 0.4129, 0.2283, 0.5826], ["H", "2i", 0.4141, 0.4739, 0.2698], ["H", "2i", 0.4529, 0.9747, 0.3431], ["H", "2i", 0.4659, 0.5927, 0.8947], ["O", "2i", 0.1211, 0.4748, 0.7171], ["O", "2i", 0.1907, 0.7669, 0.4663], ["O", "2i", 0.2019, 0.7061, 0.0761], ["O", "2i", 0.3687, 0.6724, 0.2718], ["N", "2i", 0.2334, 0.5141, 0.5265], ["N", "2i", 0.3076, 0.4519, 0.4345], ["N", "2i", 0.4529, 0.3471, 0.2508], ["Cl", "2i", 0.2232, 0.3511, 0.9287]], "relaxed_in": "r²SCAN+rVV10", "starting_structure": "a measured one from the Crystallography Open Database"}, "ground_state": {"method": "r²SCAN+rVV10", "program": "dft", "energy_above_hull_meV_per_atom": 188, "magnetic_order": "none"}, "notes_on_the_results": {"notes": ["Without the coupling, neither edge is a threefold level that lies clear of the other bands, so no split-off energy is given.", "The remaining notes are on the crystal's structure and ground state.", "Its volume ends 6% smaller than in the measured structure from which it began. The calculation leaves out thermal and zero-point expansion."]}, "run_times": {"this_property": ["r²SCAN single point, 2 runs (80 atoms): 11 s (18 k-points) and 28 s (60 k-points) on 16 vCPUs (AMD EPYC).", "r²SCAN single point with band energies, 2 runs (80 atoms, 18 k-points): 21 s (bands at 24 k-points) and 42 s (bands at 94 k-points) on 16 vCPUs.", "r²SCAN+SOC single point with band energies (80 atoms, 18 k-points, with a search for the band edges over many further k-points): 1.9 min on 16 vCPUs (Intel Xeon).", "Together these used 57 vCPU-minutes."]}}